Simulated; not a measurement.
{"formula": "Ti5TaNb6", "space_group": "Cmmm", "property": "magnetic ground state among collinear orders", "method": {"name": "r²SCAN", "program": "dft", "known_error": "On metals with no moment on V to Ni or in an f shell in our tests, it told rightly whether a magnet has a net moment or is an antiferromagnet in 4 of 7, gave moments to 7 of 18 that have no magnetic order, and made weak magnets' moments several times too large. Its competing phases and elements may have used any of our builds. Put on one zero, their energies agreed within 0.13 meV per atom in nine of ten, but about one magnetic run in fifty ended in another state."}, "notes": ["The moments are spins alone, and a site's is that within a sphere whose radius is about 0.4 of its atom's shortest bond.", "A label such as Ti1 counts that element's sites, in the structure's order.", "The values with spin–orbit coupling rest on a further run, with no atom moved and the spins started along c. All the others leave it out.", "r²SCAN can give a metal moments that are too large, or that the real one lacks, and can choose the wrong order."], "caution": "Some of these results are doubtful; see the notes after them.", "values": {"magnetic_order": "antiferromagnetic", "kind_of_order_is_decided_in_this_method": true, "net_moment_μB_per_formula_unit": 0.0, "site_moments_μB": {"Ti1": [0.92, -0.92], "Ti2": [0.91, -0.91], "Ti3": [0.84, -0.84], "Ta": [0.23, -0.23], "Nb1": [0.13, -0.13], "Nb2": [0.05, -0.05]}, "with_spin_orbit": {"sizes_of_spin_moments_μB": {"Ti": 0.89, "Ta": 0.23}}, "without_it_on_the_same_k_points": {"sizes_of_spin_moments_μB": {"Ti": 0.89, "Ta": 0.23}}, "list_of_orders": [{"order": "the ground state's order (spins opposed in all of the Ti3–Ti3 pairs at 3.17 Å, all of the Ti2–Ti2 pairs at 3.20 Å, all of the Ti2–Ti3 pairs at 3.28 Å and all of the Ti1–Ti2 pairs at 3.30 Å)", "energy_meV_per_magnetic_atom": -28}, {"order": "spins opposed in all of the Ti3–Ti3 pairs at 3.17 Å, all of the Ti2–Ti2 pairs at 3.20 Å, all of the Ti2–Ti3 pairs at 3.28 Å and half of the Ti1–Ti2 pairs at 3.30 Å (0.7 μB on Ti)", "energy_meV_per_magnetic_atom": -15.2}, {"order": "spins opposed in all of the Ti3–Ti3 pairs at 3.17 Å, all of the Ti2–Ti2 pairs at 3.20 Å, half of the Ti2–Ti3 pairs at 3.28 Å and all of the Ti1–Ti2 pairs at 3.30 Å (0.4 to 0.7 μB on Ti)", "energy_meV_per_magnetic_atom": -4.3}, {"order": "parallel spins (0.2 to 0.6 μB on only 3/5 of the Ti)", "energy_meV_per_magnetic_atom": 0}]}, "structure": {"cell": {"a": 4.627, "b": 14.04, "c": 6.573}, "sites": [["Ti", "2a", 0, 0, 0], ["Ti", "4i", 0, 0.3332, 0], ["Ti", "4j", 0, 0.331, 0.5], ["Ta", "2d", 0, 0, 0.5], ["Nb", "4l", 0, 0.5, 0.2521], ["Nb", "8n", 0, 0.1654, 0.2519]], "relaxed_in": "r²SCAN", "starting_structure": "a calculated one from the Alexandria database"}, "ground_state": {"method": "r²SCAN", "program": "dft", "energy_above_hull_meV_per_atom": 77}, "notes_on_the_results": {"notes": ["By their coarse meshes of k-points, the list's energies can be several meV off.", "Spins are opposed in all of the Ti3–Ti3 pairs at 3.24 Å and in all of the Ti2–Ti3 pairs at 3.29 Å. The spins form alternating (101) layers, 1.9 Å apart.", "This is the lowest state found from 15 collinear starts. The list's distances and energies, per Ti, are from rougher runs with fewer k-points, on the structure relaxed from parallel spins. With the two compared states relaxed and with the full k-points, this state lies 32 meV per Ti below parallel spins. The list leaves out further states, from −2.8 up."]}}